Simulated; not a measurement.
{"formula": "RbZn2F6", "space_group": "P-31m", "property": "optical response and colour of a metal", "method": {"name": "r²SCAN", "program": "dft", "known_error": "In our tests on 21 metals, its reflectance near 633 nm missed the measured one by 4 percentage points in the median, but by 19 to 28 in copper, TiN and AuAl₂, and in an earlier test by 38 in VN."}, "notes": ["The spectrum is that of independent particles, without local fields or spin–orbit coupling. The free electrons' damping isn't calculated, but taken as 0.1 eV. The transitions between bands are smeared by 0.1 eV, and their lifetimes, which would smooth peaks and dips, are left out.", "A reflectance is a flat surface's at normal incidence, and the colour is that of its mirror reflection in daylight. They and ε are means over polarisations. The film is free-standing and has that mean ε, and the sunlight is AM1.5G. The sphere is far smaller than the wavelength, and a value for a range is a mean over photon energy. The dip is the lowest clear local minimum from 390 to 750 nm, and its place is only rough.", "These are the figures of the magnetic order that is given, and can change much with that order. The plasma energy and colour can be far off if the moments are false.", "The lowest plasmon is taken as the first energy at which ε₁ rises through zero with an ε₂ under 2, or under 5 if that zero is sharp. The strongest peak of energy loss can lie far higher.", "The remaining notes are on the crystal's structure and ground state.", "Without a U, r²SCAN can turn an insulating oxide or halide with moments into a metal.", "r²SCAN can give a metal moments that are too large, or that the real one lacks, and can choose the wrong order."], "caution": "The crystal's structure or ground state is in some doubt; see the notes after the results.", "values": {"unscreened_plasma_energy_of_free_electrons_eV": 0.35, "least_unscreened_plasma_energy_over_polarisations_eV": 0.07, "polarisation_of_plasmon_and_onset": "across c", "lowest_plasmon_eV": 0.8, "interband_onset_eV": null, "width_of_clear_window_above_plasmon_eV": 0.34, "reflectance_percent": {"450 nm": 6, "550 nm": 24, "633 nm": 11, "650 nm": 14}, "permittivity_at_633_nm": {"ε1": 2.0, "ε2": 1.4}, "dip_in_reflectance": {"wavelength_nm": 640, "reflectance_percent": 11}, "interband_ε2": {"0.5 eV": 4.2, "0.75 eV": 0.09, "1 eV": 0.03, "1.25 eV": 3.2, "1.5 eV": 3.1, "2 eV": 2.0, "3 eV": 0.04, "5 eV": 0.01}, "colour_CIELAB": {"L*": 53, "a*": -20, "b*": 39, "C*": 44}, "sunlight_absorbed_by_an_opaque_piece_percent": 82, "daylight_through_a_10_nm_film_percent": 81, "width_of_hyperbolic_range_eV": 0.34, "absorption_of_a_small_sphere_in_water_um2_per_um3": {"400 to 700 nm": 15, "700 to 1350 nm": 7.7}, "mean_interband_ε2_from_800_to_2500_nm": 1.6}, "structure": {"cell": {"a": 5.289, "c": 6.062}, "sites": [["Rb", "1a", 0, 0, 0], ["Zn", "2d", "1/3", "2/3", 0.5], ["F", "6k", 0.3888, 0, 0.3174]], "relaxed_in": "r²SCAN", "starting_structure": "a calculated one from the Alexandria database"}, "ground_state": {"method": "r²SCAN", "program": "dft", "energy_above_hull_meV_per_atom": 42, "magnetic_order": "ferromagnetic", "kind_of_order_is_decided_in_this_method": false}, "notes_on_the_results": {"notes": ["The free electrons' plasma energy is 0.35 eV (0.4 across c and 0.1 along c). The plasmon is given for light polarised across c, where the crystal conducts best. With the transitions between bands, the lowest plasmon lies at 0.80 eV, where that polarisation's ε₁ rises through zero and ε₂, with the free electrons' part, is 0.06. By axis, the lowest plasmons are: 0.80 eV across c and 2.47 eV along c.", "Up to 8 eV, the mean ε₂ of the transitions between bands has local peaks of 3.3 at 1.6 eV and 2.6 at 2.1 eV. For light polarised across c, the ε₂ of the transitions between bands is already over 1 at 0.3 eV, the lowest energy that is looked at, so no onset is given. But it falls under 1 higher up. Counting only energies below 5 eV, it stays there longest from 2.33 eV, and that stretch ends at 12.57 eV. It stays under 1 from the plasmon up to 1.14 eV, which is a clear window of 0.34 eV.", "Between 0.5 and 5 eV, a small sphere of it in water absorbs with its most prominent peak at 0.66 eV, where its cross-section for each volume is 41 μm² per μm³ and ε is −3.3 + 1.1i for the polarisation that absorbs most. The sphere's plasmon needs ε₁ near −3.5 and a small ε₂.", "From 0.45 eV to 0.79 eV the crystal is hyperbolic: ε₁ is negative for one polarisation and positive for another, and in both larger in size than ε₂. The loss matters least at 0.76 eV, where ε is −0.75 + 0.13i across c and 3.2 + 0.00i along c. Its lower end is set by the negative ε₁, and just beyond it ε is −8.9 + 9.0i across c. Its upper end is set by the negative ε₁, and just beyond it ε is −0.01 + 0.06i across c.", "The remaining notes are on the crystal's structure and ground state.", "The crystal lies 42 meV per atom above another structure of this formula, one built by analogy with a form of RbFe₂F₆, in space group Pnma.", "The magnetic order is undecided, since the lowest states are too close to rank with confidence.", "The Zn ions lie on a symmetry axis and, by a rough count from the net moment, may have their d level partly filled. Uniform strains that split it led to no clearly lower state, but no run started from a Jahn–Teller distortion that alternates from ion to ion. So r²SCAN could have missed a gap that needs such a distortion, or an order of the orbitals or charges."]}, "run_times": {"this_property": ["r²SCAN single point with independent-particle optics (9 atoms, 648 k-points, 83 bands, k·p interpolation between the k-points, spin-polarised): 39 s on 16 vCPUs (Intel Xeon)."]}}